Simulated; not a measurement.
{"formula": "NdRu4P12", "space_group": "Im-3", "property": "orbital make-up of the electronic states", "method": {"name": "r²SCAN, with Löwdin's projections of the states", "program": "our DFT code", "known_error": "In our tests on 61 crystals, our DFT code and VASP agreed within 0.05 eV on a centre and 1 point on a share nine times in ten, but another choice of orbitals often changes a share by 10 to 60% of itself, and typically moves a centre by 0.1 eV, or by 0.3 for an early metal's d and 0.7 for a metal's p."}, "notes": ["Our DFT code projects the states on free atoms' orbitals, made orthogonal by Löwdin's method, and our own script averages over energy, so counts and shares are approximate.", "A shell's centre is the mean energy of the middle 80% of its filled states, over all its element's atoms, and its marks are the means around their 10% and 90% points. Its count includes its share of the bonds, so a formally empty shell has one too.", "Energies are from the Fermi level, and states are counted down to −12 eV, or −17 for Nd 5d and P 3p. A shell may have gaps between its marks, so its centre is a mean and needn't be a level. Weight in a distant band can pull a mark far out, and the centre too.", "Densities of states are of both spins, and are converged to about 5%, except beside narrow peaks and in dips. Those at the Fermi level are averaged over about 0.1 eV, so beside a steep edge they take in its tail.", "The rest of the states lies in shells that aren't named, such as most elements' outer s, or in no orbital, as between the atoms. Most metals' empty p shells aren't projected on, so their neighbours' counts and shares take in part of that weight.", "The d shell of Nd is wide enough to take in part of the neighbours' states, so its weight in the filled states and at the Fermi level can be too high.", "The remaining notes are on the crystal's structure and ground state.", "Nd is calculated as trivalent, with its 4f electrons held in the core, so their moment and levels are left out. Its PAW file is pslibrary's, regenerated with an added f projector that was set by agreement with VASP."], "structure": {"cell": {"a": 8.072}, "sites": [["Nd", "2a", 0, 0, 0], ["Ru", "8c", 0.25, 0.25, 0.25], ["P", "24g", 0, 0.1434, 0.3578]], "relaxed_in": "r²SCAN", "starting_structure": "a calculated one from the Materials Project"}, "values": {"filled_shells": {"Nd 5d": {"electrons_per_atom": 2.1, "centre_eV": -3.96, "lower_mark_eV": null, "upper_mark_eV": -0.9}, "Ru 4d": {"electrons_per_atom": 7.4, "centre_eV": -2.46, "lower_mark_eV": -5.9, "upper_mark_eV": -0.8}, "P 3p": {"electrons_per_atom": 3.4, "centre_eV": -3.95, "lower_mark_eV": -8.7, "upper_mark_eV": -1.0}}, "states_at_the_fermi_level_per_eV_per_atom": 0.25, "mean_states_per_eV_per_atom_in_ranges_from_the_fermi_level": {"−1.5 to 0 eV": 0.74, "−0.3 to 0 eV": 0.16, "0 to 0.3 eV": 0.13, "0 to 1.5 eV": 0.13}, "shares_at_the_fermi_level_percent": {"P 3p": 68, "Ru 4d": 20, "Nd 5d": 2, "the rest": 10}, "states_at_the_fermi_level_per_eV_per_atom_of_its_element": {"Nd 5d": 0.073, "Ru 4d": 0.21, "P 3p": 0.24}}, "ground_state": {"method": "r²SCAN", "program": "our DFT code", "energy_above_hull_meV_per_atom": 16, "magnetic_order_without_4f_moments": "none"}, "notes_on_the_results": {"notes": ["Part of Nd 5d lies far down, among the s bands, which pull its lower mark down to −10.5 eV, so that isn't given as a value.", "Within 1.5 eV of the Fermi level the density of states, per eV and atom and averaged over about 0.1 eV, is highest (1.17) at −1.15 eV. It stays above half of that from −2.73 to −0.48 eV, which reaches beyond those 1.5 eV. Within 1.5 eV of the Fermi level it is lowest (0.012) at +0.95 eV."]}, "run_times": {"this_property": ["Our DFT code, r²SCAN single point with density of states (17 atoms, 6×6×6 k-mesh, 12×12×12 k-mesh for the density of states): 23 s on 16 vCPUs (AMD EPYC)."]}}